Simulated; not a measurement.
{"formula": "YBO3", "space_group": "C2/c", "property": "band gap", "method": {"name": "HSE06, without phonons or spin–orbit coupling, but for the values that name the coupling", "program": "dft"}, "notes": ["HSE06's band edges were sought on its k-mesh, at points where the ground state's bands lie at or near their edges, and where its own levels pointed to a narrower gap. So a place that symmetry doesn't fix is usually taken from those bands, and is only rough.", "Coordinates of k are in the reciprocal axes of the conventional cell."], "values": {"band_gap_eV": 7.19, "gap_type": "indirect, but nearly direct", "valence_top_at": "near k = (0.45, 0.03, 0.15)", "conduction_bottom_at": "zone-boundary point k = (1, 0, 0)", "least_direct_gap_eV": 7.2, "least_direct_gap_at": "zone-boundary point k = (1, 0, 0)", "band_gap_with_spin_orbit_eV": 7.19}, "structure": {"cell": {"a": 11.325, "b": 6.55, "c": 9.562, "beta": 112.83}, "sites": [["Y", "4c", 0.25, 0.25, 0], ["Y", "8f", 0.0856, 0.2438, 0.4993], ["B", "4e", 0, 0.8235, 0.25], ["B", "8f", 0.1197, 0.4626, 0.2468], ["O", "4e", 0, 0.3662, 0.25], ["O", "8f", 0.0482, 0.0667, 0.8915], ["O", "8f", 0.1078, 0.309, 0.748], ["O", "8f", 0.1256, 0.4083, 0.1029], ["O", "8f", 0.2222, 0.4075, 0.388]], "relaxed_in": "r²SCAN", "starting_structure": "a calculated one from the Open Quantum Materials Database"}, "ground_state": {"method": "r²SCAN", "program": "dft", "energy_above_hull_meV_per_atom": 0, "band_gap_eV": 5.98, "magnetic_order": "none"}, "notes_on_the_results": {"notes": ["Spin–orbit coupling doesn't change the gap in r²SCAN on this structure, and so is taken not to change HSE06's."], "on_the_method": {"known_error": "In our tests on 19 crystals other than halides to which it gave over 6 eV, HSE06 missed the measured gap, mostly an edge of absorption, by 0.65 eV on average, and was usually too narrow."}}, "run_times": {"this_property": ["HSE06 single point with band energies (30 atoms, 18 k-points, bands at 5 k-points): 23 s on 16 vCPUs (AMD EPYC).", "r²SCAN+SOC single point with band energies (30 atoms, 30 k-points, with a search for the band edges over many further k-points): 30 s on 16 vCPUs (AMD EPYC).", "Together these used 14 vCPU-minutes.", "Of these, the runs added for a study of the band edges with spin–orbit coupling (methods run: r²SCAN+SOC) used 8.0 vCPU-minutes.", "A calculation may also rest on runs that weren't added for it."]}}